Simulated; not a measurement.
{"step": "Si3H8* → SiH3SiH2* + SiH3*", "face": "Mo₅Si₃(110)", "about": "Part of a network of reactions for the thermal atomic layer deposition of Mo5Si3 on itself. The slab was cut from the crystal at rev-vdW-DF2's lattice (a = 9.661, c = 4.905 Å), and is 6.8 Å thick, with its lowest 39% of atoms held and Si outermost. In rev-vdW-DF2 it had the lowest surface energy of 18 endings of 3 low-index faces that aren't polar, each in its smallest cell, at chemical potentials midway between those of the film's equilibria with its two neighbouring solids. In rev-vdW-DF2's tests of this slab with Cl, CO and an adatom, a finer k-mesh than the energies' moved an energy of adsorption by up to 0.01 eV (0.7%), a wider cell (where the site was the same) by 0.010 eV (0.5%), and more held layers by 0.11 eV (5.8%), where the percentages are of those energies' mean size.", "method": "Plane-wave PAW DFT in our DFT code. rev-vdW-DF2 made the structures and vibrations, from starts that learned potentials proposed, and r²SCAN+rVV10, optB88-vdW and RPBE are single points on those structures. optB88-vdW is close kin to rev-vdW-DF2, so their agreement shows little, and RPBE has no dispersion, so it binds large fragments too weakly. A star marks what is adsorbed. Each fragment is alone in its cell on a clean face, where a film that grows is crowded and rough. Energies are electronic, with no zero-point energy unless they say so. The slab is Mo30Si24, with its lowest 21 atoms held, in a cell of 1.01 nm² by 22.5 Å, with a dipole correction. Its k-mesh is 2×2 shifted for structures and 3×3 for energies, which are extrapolated from a Gaussian smearing of 0.2 eV. Each energy had a search for lower electronic states. rev-vdW-DF2's also tested for a magnet, and the other methods have spin only where it found one. Wavenumbers are with the slab held still, so by the reduced mass the stretch of a bond to one of its atoms is too low, by up to about half where that atom is much the lighter. Reactants and products are each at their lowest found, and apart, from runs that aren't among those timed here. For a metal complex that any cycle doses, a whole silane, H2, O2, O3 and N2O, that is only among the forms in which it lands from the gas. Free molecules and solids were relaxed in rev-vdW-DF2 too, in cells and meshes of their own, and each method has one cutoff for them and the slab. Atoms count as bonded within 1.22 times the sum of their covalent radii plus 0.1 Å, and hollows of different stacking aren't told apart.", "search": "The learned potential PET-MAD began 18 scans and 40 guesses with the bonds half made, and refined the lowest, which it also tried at 24 other places. Another learned potential climbed from 32 copies of the lowest tops. DFT tried 2 of the lowest paths, and a lower one may exist. Moves between sites and conformers are taken to be faster than the step. One calculator jumped between all these structures, which is the likely cause of any warning on its trajectory's energy.", "known_errors": ["Against 15 barriers of small molecules on Ru, Rh, Ir and NiAl, derived from measurements (three are those of functionals that match molecular beams, one of them RPBE), the mean absolute error was 0.41 eV (46% of the mean size) in rev-vdW-DF2, 0.50 (55%) in r²SCAN+rVV10, 0.35 (39%) in optB88-vdW and 0.16 (18%) in RPBE. On average rev-vdW-DF2 put the 7 from the gas 0.56 eV (77%) too low, the 5 splittings on the surface 0.29 eV (31%) too low and the 3 recombinations 0.28 eV (22%) too high. In rev-vdW-DF2, 29 differences between them of over 0.2 eV (0.87 on average) were 58% off, and 86% had the right sign. So rev-vdW-DF2 missed our pass mark (0.2 eV and 25%, with differences under 50% off and 85% right in sign). RPBE met it. Trends between faces are barely tested. No measured case had a halogen, a precursor or a large ligand, or was on Mo or a silicide.", "A random 162 steps were searched again on PET-MAD alone, about three times as hard and from another seed. In rev-vdW-DF2 its top was over 0.1 eV lower (about 14% of a typical barrier) in 24, and that much higher in 11. Only 10 of the lower ones were converged saddles that lead to the products, and those were at most 0.5 eV lower.", "As a test of the program alone, VASP made r²SCAN+rVV10 single points on the same structures for 1099 steps of smaller fragments without spin. Its barriers differed from our DFT code's by a mean 0.004 eV (0.6% of their mean size), and by at most 0.03."], "outcome": "On the lowest proposed path DFT couldn't converge this step's saddle, so the barrier is only an estimate, which may be too high or too low. The top is no stationary point: DFT relaxed it with its reacting coordinates held where PET-MAD's path was highest, and with springs on any other bond within the adsorbate that was about to part. ", "in_rev-vdW-DF2": {"apart": {"SiH3SiH2*": "Si to 1 Mo and 1 Si; Si to 2 Mo; H to 1 Mo", "SiH3*": "Si to 2 Mo; H to 1 Mo"}, "at_the_top": {"bonds_to_the_slab_Å": {"Si1–Mo(s)": [2.52, 2.52], "H3–Mo(s)": [1.9], "H4–Mo(s)": [1.91], "Si5–Si(s)": [2.58], "Si8–Mo(s)": [2.58, 2.59], "H9–Mo(s)": [1.79], "H10–Mo(s)": [1.79]}, "own_bonds_Å": {"Si1–H2": 1.49, "Si1–H3": 1.6, "Si1–H4": 1.6, "Si1–Si5": 2.82, "Si5–H6": 1.51, "Si5–H7": 1.51, "Si5–Si8": 2.35, "Si8–H9": 1.71, "Si8–H10": 1.7, "Si8–H11": 1.51}, "bader_charge_e": -0.56, "bader_charges_e": {"Si1": 1.51, "Si5": 1.32, "Si8": 1.17}, "work_function_eV": {"clean": 4.92, "with_it": 4.68}, "d_band_centre_of_the_bonded_atoms_when_clean_eV": -0.32, "largest_move_of_a_slab_atom_Å": 0.15, "wavenumbers_cm-1": "223i 80 96 110 164 176 253 256 311 384 421 462 487 538 554 589 609 639 646 682 812 992 1014 1054 1065 1448 1494 1587 1600 2036 2049 2066 2134", "structure_Å": "Si1 0.00 0.00 1.13; H2 0.68 -0.64 2.29; H3 0.44 1.51 0.85; H4 -1.48 -0.55 0.85; Si5 -2.00 1.86 1.81; H6 -2.68 0.82 2.66; H7 -1.00 2.62 2.65; Si8 -3.67 3.42 1.26; H9 -3.16 4.98 0.79; H10 -5.17 2.78 0.80; H11 -4.42 4.12 2.37; Mo(s) 0.88 1.10 -0.96; Mo(s) -1.04 -0.96 -0.96; Si(s) -1.90 1.77 -0.76; Mo(s) -2.81 4.52 -0.91; Mo(s) -4.71 2.47 -0.91"}}, "notes": ["Si3H8* has no energy, as it relaxed to SiH2SiH2SiH2* + 2 H*."], "doubts": ["Some of these results are doubtful; see the notes after them."], "notes_on_the_results": {"doubts": ["On PET-MAD the molecule broke as it landed in 86 of 112 tries, so it probably also has a faster way to split than this one."]}, "run_times": ["a search for a fragment's poses with the learned potential PET-MAD (65 atoms): 740 s on 16 vCPUs (Intel Xeon).", "a search for a step's saddles with the learned potential PET-MAD (65 atoms): 1,824 s on 16 vCPUs (Intel Xeon).", "rev-vdW-DF2 search for a saddle and its ends in our DFT code, with the learned potential PET-MAD choosing the steps, 2 runs (65 atoms): 730 to 1,297 s each on 16 vCPUs (AMD EPYC).", "rev-vdW-DF2 relaxation of a slab in our DFT code (54 atoms): 20 s on 16 vCPUs (AMD EPYC).", "rev-vdW-DF2 single point on a slab in our DFT code, with a search for lower electronic states, 3 runs (54 to 65 atoms): 14 to 288 s each on 16 vCPUs (AMD EPYC, Intel Xeon).", "r²SCAN+rVV10 single point on a slab in our DFT code, with a search for lower electronic states, 2 runs (54 to 65 atoms): 105 to 208 s each on 16 vCPUs (Intel Xeon).", "optB88-vdW single point on a slab in our DFT code, with a search for lower electronic states, 2 runs (54 to 65 atoms): 19 to 140 s each on 16 vCPUs (AMD EPYC, Intel Xeon).", "RPBE single point on a slab in our DFT code, with a search for lower electronic states, 2 runs (54 to 65 atoms): 16 to 40 s each on 16 vCPUs (AMD EPYC, Intel Xeon).", "searches for saddles and their ends with a learned potential, and not DFT (65 atoms): 26 s on one shared H100.", "rev-vdW-DF2 force constants of an adsorbate by finite differences in our DFT code, 2 runs (65 atoms): 741 to 904 s each on 16 vCPUs (Intel Xeon)."]}